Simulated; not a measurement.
{"formula": "Ba(BF4)2", "space_group": "C2/m", "property": "point defect", "of": {"defect": "Eu on Ba's site"}, "method": {"name": "r²SCAN supercell at one k-point, searched from several starting structures in PBEsol, corrected for its size, and set against HSE06's band edges", "program": "VASP 6.6.1, with our DFT code for the band edges and the permittivity, and pydefect 0.10.1 for the correction", "known_error": "Levels of a 4f shell weren't checked against measurement, but in r²SCAN Eu's lay 1.1 and 2.9 eV nearer the valence band, in two crystals, than an empirical model of spectra puts them; formation energies were 0.5 eV off for Schottky and Frenkel pairs, nearly all in halides, and a like calculation of neutral oxygen vacancies was 0.8 eV off."}, "notes": ["Charges from +3 to −1 were calculated, in a supercell of 55 atoms whose images lie 9.5 Å apart. There, at one mean-value k-point, away from Γ, VASP relaxed 18 defect structures with PBEsol, and then, with r²SCAN, the best at each charge that the defect held. A relaxation stops, often at its first step in the second functional, once it is predicted to gain under 4 meV more in the first or 8 meV in the second, and that gain is counted. One that runs out of steps may have up to 50 meV left. The size correction (after Kumagai and Oba) uses a static permittivity of 5.1 to 7.6 by axis.", "Each charge's spin was set by Hund's rule. Only the nearest neighbours are listed, so longer bonds may be left out.", "The remaining notes are on the crystal's structure and ground state.", "The gap of a halide in r²SCAN is typically 25 to 35% too narrow, by our tests."], "caution": "Some of these results are doubtful; see the notes after them.", "values": {"stable_charges": null, "transition_levels": null, "formation_energy_with_fermi_level_at_valence_band_top_eV": null, "formation_energy_with_fermi_level_in_mid_gap_eV": null}, "structure": {"cell": {"a": 12.531, "b": 5.024, "c": 4.746, "beta": 111.95}, "sites": [["Ba", "2a", 0, 0, 0], ["B", "4i", 0.3481, 0, 0.2873], ["F", "4i", 0.2293, 0, 0.1421], ["F", "4i", 0.4004, 0, 0.0686], ["F", "8j", 0.1153, 0.2711, 0.5345]], "relaxed_in": "r²SCAN", "starting_structure": "a measured one from the Crystallography Open Database"}, "ground_state": {"method": "r²SCAN", "program": "our DFT code", "energy_above_hull_meV_per_atom": 0, "magnetic_order": "none"}, "notes_on_the_results": {"notes": ["The band edges are HSE06's, by our DFT code, 10.6 eV apart. Aligned by the mean electrostatic potential, HSE06's valence-band top lies 1.16 eV below r²SCAN's, and its conduction-band bottom 0.30 eV above r²SCAN's, whose gap is 9.16 eV with the supercell's settings. Unless it is said below, a deep level stays put while those edges move, so its depth changes by that edge's shift.", "The defect's levels aren't settled, since at a charge of +3 the whole cell rearranged. Started from the same rearrangement, the perfect supercell gains nothing that matters in PBEsol, so the rearrangement is the defect's own, and reaches too far for this cell.", "The study goes on without counting those runs of the defect, so none of the numbers below is settled. That leaves no calculated state at a charge of +3, though one there may be stable. It may lie far lower, so any formation energy below may be far too high, and any charge beyond those that were calculated is a guess. As the Fermi level rises through the gap, the defect's charge goes from +1 to 0, then −1. (+1/0) lies 4.16 eV above the valence-band top and 6.47 eV below the conduction-band bottom. (0/−1) lies 10.16 eV above the valence-band top and 0.46 eV below the conduction-band bottom.", "At a charge of +1, with six unpaired electrons and 98% of the atoms' spin on one Eu, it has 10 F at 2.46 to 2.62 Å, where Ba had 10 F at 2.69 to 2.88 Å. At a charge of 0, with seven unpaired electrons and 100% of the atoms' spin on one Eu, it has 10 F at 2.63 to 2.73 Å, where Ba had 10 F at 2.69 to 2.88 Å. At a charge of −1, with eight unpaired electrons and 97% of the atoms' spin on one Eu, it has 10 F at 2.54 to 3.04 Å, where Ba had 10 F at 2.69 to 2.88 Å, and lies 0.3 Å off the site.", "Formation energy, not settled: 0.01 eV with the Fermi level in mid-gap (−4.15 eV at the valence-band top and −0.46 eV at the conduction-band bottom), under the conditions of growth that favour the defect most, with chemical potentials, counted from the elements at 0 K, of −9.09 eV for Eu and −9.95 eV for Ba, in equilibrium with solid Eu(BF₄)₂ (structure by analogy). Where the energy is below zero, the defect would form until it had moved the Fermi level.", "At a charge of +1 the defect can capture an electron from the conduction-band bottom, which frees 6.47 eV. Its luminescence isn't settled, since its levels aren't, so these numbers are only for information. The atoms then move, by 5.1 amu^½ Å in mass-weighted distance, and give 1.62 eV to phonons, so the emission peaks at 4.85 eV. Of that relaxation, 0.77 eV is the correction for the cell's size, mostly for the ions' polarisation beyond it. The motion and its forces are only those within the cell. By the forces that set off that motion, the phonons' mean energy is 71 meV, and so the Huang–Rhys factor is 23. That makes the band 0.80 eV wide at half its height in the cold, and 0.85 eV at 300 K. The two states' parabolas cross 3.6 eV up, which is the classical barrier to capture without light. Any error in HSE06's gap passes into these energies.", "At a charge of +3 at least one starting structure didn't settle, or rearranged the whole cell, and is left out. Where Eu has a partly filled d or f shell, its levels are less sure, since r²SCAN misplaces such a shell. Spin–orbit coupling is left out, though it is strong in the f shell of Eu."]}, "run_times": {"this_property": ["Our DFT code, r²SCAN single point (11 atoms, 64 k-points): 7 s on 4 vCPUs (AMD EPYC).", "Our DFT code, HSE06 single point with band energies (11 atoms, 32 k-points, bands at 1 k-point): 20 s on 16 vCPUs (AMD EPYC).", "Our DFT code, r²SCAN single point with band energies (11 atoms, 147 k-points, bands at 4 k-points): 12 s on 4 vCPUs (AMD EPYC).", "Our DFT code, r²SCAN DFPT Γ-point phonons, permittivity and Born charges with their ground state (11 atoms, 64 k-points, further k-points of its own for the field's response): 14 s on 16 vCPUs (AMD EPYC).", "pydefect, finite-size charge corrections, 19 runs: 2 s each on 4 vCPUs, summing to 38 s.", "Its runs, timed or not, include those on the perfect crystal, and any on an element, but not those behind its hull of competing phases."]}}